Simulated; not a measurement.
{"formula": "NbV2Ir", "space_group": "P4_2/mmc", "property": "plasma frequency and Fermi velocity", "method": {"name": "r²SCAN", "program": "The DFT code and BoltzTraP2 26.3.1", "known_error": "In our tests on 28 metals, its plasma frequencies missed the measured ones by 13% in the median and were mostly too high, most of all in the magnets Fe and FeSn, at 1.7 and 2.6 times the measured."}, "notes": ["BoltzTraP2 interpolated the bands from 420 irreducible k-points. The sums over the Fermi surface are at 300 K, without spin–orbit coupling. The plasma frequency is Drude's, unscreened. All electrons are taken to have one mean free path λ, which isn't calculated. Correlations that make electrons heavier are left out."], "values": {"plasma_frequency_eV": 3.91, "rms_fermi_velocity_1e5_m_per_s": 4.01, "resistivity_times_mean_free_path_1e-16_ohm_m2": 13.5, "lowest_plasma_frequency_eV": 3.83, "highest_plasma_frequency_eV": 4.06, "resistivity_times_mean_free_path_along_best_axis_1e-16_ohm_m2": 13.0, "resistivity_times_mean_free_path_along_worst_axis_1e-16_ohm_m2": 13.8}, "structure": {"cell": {"a": 4.876, "c": 4.966}, "sites": [["Nb", "2e", 0, 0, 0.25], ["V", "4k", 0.254, 0.5, 0.5], ["Ir", "2c", 0, 0.5, 0]], "relaxed_in": "r²SCAN", "starting_structure": "a calculated one from the Open Quantum Materials Database"}, "ground_state": {"method": "r²SCAN", "program": "dft", "energy_above_hull_meV_per_atom": 84, "magnetic_order": "none"}, "notes_on_the_results": {"notes": ["The plasma frequency is 3.83 eV in the ab plane and 4.06 along c, with a root mean square of 3.91. On their own k-mesh, these sums have 0.54 states per eV and atom at the Fermi level.", "The resistivity times λ is 13.8 × 10⁻¹⁶ Ω m² in the ab plane and 13.0 along c, with a harmonic mean of 13.5."]}, "run_times": {"this_property": ["r²SCAN single point with band energies, 2 runs (8 atoms, 360 k-points): 24 s (bands at 180 k-points) and 26 s (bands at 70 k-points) on 4 vCPUs (Intel Xeon).", "r²SCAN single point with band energies, 3 runs (8 atoms, 360 k-points): from 9 s (bands at 420 k-points) to 16 s (bands at 320 k-points) on 16 vCPUs (Intel Xeon), summing to 39 s.", "BoltzTraP2, band interpolation and Boltzmann transport, 3 runs (8 atoms, 7 bands): from 3 s (70 irreducible k-points) to 5 s (180 irreducible k-points) on 4 vCPUs (AMD EPYC), summing to 12 s.", "Together these used 15 vCPU-minutes."]}}